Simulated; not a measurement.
{"step": "AlH(CH3)2Cl* → AlH(CH3)2* + Cl*", "face": "θ-CuAl₂(001)", "about": "Part of a network of reactions for the thermal atomic layer deposition of CuAl2 on itself. The slab was cut from the crystal at rev-vdW-DF2's lattice (a = 6.044, c = 4.870 Å), and is 7.1 Å thick, with its lowest 55% of atoms held and Al outermost. In rev-vdW-DF2 it had the lowest surface energy of 29 endings of 9 low-index faces that aren't polar, each in its smallest cell, at chemical potentials midway between those of the film's equilibria with its two neighbouring solids. In rev-vdW-DF2's tests of this slab with Cl, CO and an adatom, a finer k-mesh than the energies' moved an energy of adsorption by up to 0.07 eV (5.8%), a wider cell (where the site was the same) by 0.02 eV (1.8%), and more held layers by 0.10 eV (8.0%), where the percentages are of those energies' mean size. The film is taken to be this form of the crystal, though it may grow in another, or be amorphous.", "method": "Plane-wave PAW DFT in our DFT code. rev-vdW-DF2 made the structures and vibrations, from starts that learned potentials proposed, and r²SCAN+rVV10, optB88-vdW and RPBE are single points on those structures. optB88-vdW is close kin to rev-vdW-DF2, so their agreement shows little, and RPBE has no dispersion, so it binds large fragments too weakly. A star marks what is adsorbed. Each fragment is alone in its cell on a clean face, where a film that grows is crowded and rough. Energies are electronic, with no zero-point energy unless they say so. The slab is Al64Cu24, with its lowest 48 atoms held, in a cell of 1.46 nm² by 25 Å, with a dipole correction. Its k-mesh is 3×3 for structures and 3×3 for energies, which are extrapolated from a Gaussian smearing of 0.2 eV. Each energy had a search for lower electronic states. rev-vdW-DF2's also tested for a magnet, and the other methods have spin only where it found one. Wavenumbers are with the slab held still, so by the reduced mass the stretch of a bond to one of its atoms is too low, by up to about half where that atom is much the lighter. Reactants and products are each at their lowest found, and apart, from runs that aren't among those timed here. For a metal complex that any cycle doses, a whole silane, H2, O2, O3 and N2O, that is only among the forms in which it lands from the gas. Atoms count as bonded within 1.22 times the sum of their covalent radii plus 0.1 Å, and hollows of different stacking aren't told apart.", "search": "The learned potential PET-MAD began 18 scans and 40 guesses with the bonds half made, and refined the lowest, which it also tried at 24 other places. Another learned potential climbed from 32 copies of the lowest tops. DFT tried 4 of the lowest paths, and a lower one may exist. Moves between sites and conformers are taken to be faster than the step. One calculator jumped between all these structures, which is the likely cause of any warning on its trajectory's energy.", "known_errors": ["Against 15 barriers of small molecules on Ru, Rh, Ir and NiAl, derived from measurements (three are those of functionals that match molecular beams, one of them RPBE), the mean absolute error was 0.41 eV (46% of the mean size) in rev-vdW-DF2, 0.50 (55%) in r²SCAN+rVV10, 0.35 (39%) in optB88-vdW and 0.16 (18%) in RPBE. On average rev-vdW-DF2 put the 7 from the gas 0.56 eV (77%) too low, the 5 splittings on the surface 0.29 eV (31%) too low and the 3 recombinations 0.28 eV (22%) too high. In rev-vdW-DF2, 29 differences between them of over 0.2 eV (0.87 on average) were 58% off, and 86% had the right sign. So rev-vdW-DF2 missed our pass mark (0.2 eV and 25%, with differences under 50% off and 85% right in sign). RPBE met it. Trends between faces are barely tested. No measured case had a halogen, a precursor or a large ligand, or was on Mo or a silicide.", "In all 26 whole reactions that were checked against tabulated enthalpies (of metal halides, carbonyls and RuO₄), all four methods put the way from the gaseous precursor to the film too far uphill, by a mean 1.6 to 1.9 eV a molecule (47% to 57% of the mean size). Their spread doesn't show this error, and how it's shared among the steps is unknown.", "A random 162 steps were searched again on PET-MAD alone, about three times as hard and from another seed. In rev-vdW-DF2 its top was over 0.1 eV lower (about 14% of a typical barrier) in 24, and that much higher in 11. Only 10 of the lower ones were converged saddles that lead to the products, and those were at most 0.5 eV lower.", "As a test of the program alone, VASP made r²SCAN+rVV10 single points on the same structures for 1099 steps of smaller fragments without spin. Its barriers differed from our DFT code's by a mean 0.004 eV (0.6% of their mean size), and by at most 0.03."], "outcome": "The top is a saddle that was converged on DFT's forces, with a negative curvature along its mode. DFT relaxations from its two sides gave the structures before and after it. Those could stop at 0.05 eV/Å, so either may be a shelf and no true minimum.", "top_above_the_reactants_eV": {"rev-vdW-DF2": 0.23, "r²SCAN+rVV10": 0.15, "optB88-vdW": 0.27, "RPBE": 0.2, "range": "0.12 eV, 56% of their mean size (0.12 eV without RPBE)"}, "reaction_energy_eV": {"rev-vdW-DF2": 0.1, "r²SCAN+rVV10": 0.12, "optB88-vdW": 0.1, "RPBE": -0.04, "range": "0.16 eV, of values near zero (0.02 eV without RPBE)", "signs": "differ, but only by RPBE's"}, "rates": {"about": "By transition-state theory, at kT/h over the highest in free energy of the top and the two sides, with no tunnelling, diffusion or count of equivalent paths. Where two fragments meet, a constant is per site, and is to be multiplied by both coverages. The adsorbate's atoms vibrate harmonically on a rigid slab, with imaginary modes and those under 50 cm⁻¹ raised to that, which understates the entropy of what is loosely bound.", "°C": [200, 300, 400], "forward": {"rev-vdW-DF2_zero_point_change_to_the_top_eV": -0.01, "rev-vdW-DF2_prefactor_over_the_top_at_300_°C_per_s": "3.0e+12", "log10_rate_constant_per_s": {"rev-vdW-DF2": [10.1, 10.5, 10.8], "r²SCAN+rVV10": [11.0, 11.3, 11.4], "optB88-vdW": [9.7, 10.2, 10.6], "RPBE": [10.5, 10.8, 11.1], "range": [1.3, 1.1, 0.8], "range_without_RPBE": [1.3, 1.1, 0.8]}}, "backward": {"rev-vdW-DF2_zero_point_change_to_the_top_eV": 0.0, "rev-vdW-DF2_prefactor_over_the_top_at_300_°C_per_s": "1.4e+12", "log10_rate_constant_per_s": {"rev-vdW-DF2": [10.8, 11.0, 11.2], "r²SCAN+rVV10": [11.8, 11.9, 11.9], "optB88-vdW": [10.4, 10.7, 10.9], "RPBE": [9.6, 10.1, 10.4], "range": [2.2, 1.8, 1.5], "range_without_RPBE": [1.4, 1.2, 1.0]}}}, "in_rev-vdW-DF2": {"apart": {"AlH(CH3)2Cl*": "Al to 3 Al; Cl to 1 Al; H to 1 Al", "AlH(CH3)2*": "Al to 3 Al; H to 1 Al", "Cl*": "Cl to 1 Al"}, "along_the_path": {"before": {"eV_against_the_top_on_the_structures_mesh": -0.25, "parting_Al1–Cl10_Å": 2.82, "bonded": "Al to 3 Al; Cl to 1 Al; H to 1 Al"}, "top": {"eV_against_the_top_on_the_structures_mesh": 0.0, "parting_Al1–Cl10_Å": 4.25, "bonded": "Al to 3 Al; Cl to 1 Al; H to 1 Al"}, "after": {"eV_against_the_top_on_the_structures_mesh": -0.09, "parting_Al1–Cl10_Å": 4.89, "bonded": "Al to 3 Al; Cl to 2 Al; H to 1 Al"}}, "at_the_top": {"bonds_to_the_slab_Å": {"Al1–Al(s)": [2.8, 2.81, 3.04], "Cl10–Al(s)": [2.23], "H11–Al(s)": [1.74]}, "own_bonds_Å": {"Al1–C2": 1.98, "Al1–C6": 1.98, "Al1–H11": 1.74}, "bader_charge_e": -1.16, "bader_charges_e": {"Al1": 1.94, "C2": -0.71, "C6": -0.71, "Cl10": -0.83}, "work_function_eV": {"clean": 4.06, "with_it": 4.21}, "largest_move_of_a_slab_atom_Å": 0.29, "wavenumbers_cm-1": "53i 48 63 68 71 99 103 109 127 168 197 253 535 539 572 628 641 672 707 1015 1162 1167 1389 1391 1394 1400 1492 2914 2916 2988 2988 3006 3007", "structure_Å": "Al1 0.00 0.00 2.30; C2 0.90 1.50 3.22; H3 1.86 1.82 2.78; H4 1.11 1.19 4.26; H5 0.25 2.39 3.27; C6 -1.50 -0.92 3.21; H7 -1.19 -1.10 4.26; H8 -1.78 -1.89 2.78; H9 -2.40 -0.29 3.23; Cl10 -3.00 2.99 2.06; H11 1.20 -1.20 1.90; Al(s) -1.39 -0.52 -0.08; Al(s) 0.51 1.39 -0.08; Al(s) 1.58 -1.58 0.24; Al(s) -2.41 2.41 -0.01"}}, "run_times": ["a search for a fragment's poses with the learned potential PET-MAD (99 atoms): 627 s on 16 vCPUs (AMD EPYC).", "a search for a step's saddles with the learned potential PET-MAD (99 atoms): 1,230 s on 16 vCPUs (AMD EPYC).", "rev-vdW-DF2 search for a saddle and its ends in our DFT code, with the learned potential PET-MAD choosing the steps, 2 runs (99 atoms): 672 to 1,314 s each on 16 vCPUs (AMD EPYC).", "rev-vdW-DF2 relaxation of a slab in our DFT code (88 atoms): 45 s on 16 vCPUs (AMD EPYC).", "rev-vdW-DF2 single point on a slab in our DFT code, with a search for lower electronic states, 3 runs (88 to 99 atoms): 29 to 367 s each on 16 vCPUs (AMD EPYC).", "r²SCAN+rVV10 single point on a slab in our DFT code, with a search for lower electronic states, 2 runs (88 to 99 atoms): 112 to 157 s each on 16 vCPUs (AMD EPYC).", "optB88-vdW single point on a slab in our DFT code, with a search for lower electronic states, 2 runs (88 to 99 atoms): 32 to 76 s each on 16 vCPUs (AMD EPYC).", "RPBE single point on a slab in our DFT code, with a search for lower electronic states, 2 runs (88 to 99 atoms): 34 to 64 s each on 16 vCPUs (AMD EPYC).", "searches for saddles and their ends with a learned potential, and not DFT (99 atoms): 7 s on one shared H100.", "rev-vdW-DF2 force constants of an adsorbate by finite differences in our DFT code, 2 runs (99 atoms): 1,021 to 1,145 s each on 16 vCPUs (AMD EPYC)."]}